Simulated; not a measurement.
{"material": "amorphous SiO₂/largely crystalline HfO₂ with an oxide layer of 75% Sn and 25% C", "family": "dipole layers between amorphous silica and largely crystalline hafnia", "design": {"dopant": "C", "codopant": "Sn", "share": 75}, "added_cations_1e14_per_cm2": {"C": 1.81, "Sn": 5.44}, "method": "Learned potentials made this structure. NEP89 quenched the two films, and PET-MAD relaxed them, and then, with every mass set to 25 u, melted the middle of the stack at 5000 K, held it at 3200 K for 4.5 ps, cooled it to 1400 K in 9 ps and then to 100 K, and relaxed it. r²SCAN at 500 eV (PAW, Γ point, dipole correction) then relaxed it for up to 12 steps, towards 0.12 eV/Å. Atoms tagged 0 stayed where the potentials put them, and those tagged 2 moved as one body. The undoped stacks' and crystalline oxides' values were calculated beforehand in the DFT code, with the same PAW files. A threshold shift is the vacuum step of a blank, which is the same stack with a layer of HfO₂, less this stack's. In trials with C alone, no chain of bonds joined the silica to the hafnia in 12 of 16 cells. The shift of such a cell is that of two separate faces with the oxide between them, and not of a bonded gate stack. About half of the carbon was free CO₂.", "check_against_measurements": "This method missed its check: for six elements, differences between mean shifts were 0.32 V off, where 0.25 was allowed and predicting no change gives 0.44. That supports a large change's direction, and not its size. The other quantities are unchecked. No measured shift was compared for C. No measured shift was compared for Sn.", "limits": "There is no silicon channel, gate metal or fixed charge, and the layer was put at the interface by hand. The potentials have no explicit long-range electrostatics. PET-MAD's energies favour large dipoles more than r²SCAN's do, so it probably exaggerates differences between layers. The slab's free faces can set its gap. The melt's height is fixed by an assumed volume for each oxide, which the added thickness mostly repeats.", "note": "This is one small glass. Its step scatters from glass to glass by 0.6 to 1.2 V, depending on the layer, so only the mean of many is a prediction. A state's shares are as the DFT code divides it among the atoms, and another division would give other shares.", "zero_of_the_shifts": "The blank only adds HfO₂ to HfO₂, which should shift nothing, yet its vacuum step lies 0.26 ± 0.05 V from that of the stack with no layer, for an unknown cause. So the zero of these shifts is unsure by about that much, and those from the blank were mostly more negative than the measured ones. This layer's mean shift is negative from the blank and positive from the stack with no layer, so the calculation doesn't show which way it moves a threshold.", "threshold_shift_of_all_cells_V": {"mean": -0.036, "standard_error": 0.083, "cells": 109, "mean_from_the_stack_with_no_layer": 0.243}, "r2SCAN": {"vacuum_step_hafnia_less_silica_eV": -2.218, "slab_gap_eV": 2.62, "highest_filled_state_shares": {"Si": 0.03, "O": 0.96, "Hf": 0.0, "Sn": 0.01, "C": 0.0}, "lowest_empty_state_shares": {"Si": 0.01, "O": 0.56, "Hf": 0.06, "Sn": 0.36, "C": 0.01}, "threshold_shift_V": 0.709, "largest_force_left_eV_per_angstrom": 0.053, "dopants": {"C": {"effective_coordination_number": 2.93, "oxygen_bond_angstrom": 1.279, "share_of_its_oxygens_on_Si": 0.17, "share_of_its_oxygens_on_Hf": 0.67}, "Sn": {"effective_coordination_number": 4.71, "oxygen_bond_angstrom": 1.997, "share_of_its_oxygens_on_Si": 0.28, "share_of_its_oxygens_on_Hf": 0.6}}, "Si_O_Si_bridges": 42, "oxygens_on_one_Si": 12, "O_O_bonds": 0}, "structure_from_the_learned_potentials": {"cell_angstrom": [10.5, 10.5, 30.0], "elements": "Si O O O O O O Si O Si O O Si O Si Si O O O O O O O Si O Si Si Si O Si O O Si O Si O O O Si Si O O O O O O Si Si O O O O O O Si Si O O O O O Si Si O O O O Si O Si O Si O Hf Hf O Hf Hf Hf O O Hf Hf O O Hf Hf O Hf O O O O O O O Hf O Hf Hf O O O Hf O O O O O O Hf O O Hf O O O Hf O O O Hf O O O Hf O Hf O O O O O O O Hf Hf O Hf Hf O O O O Sn Sn Sn C O Sn O O O O O O O Sn O O O O O C O Sn O O", "tags": "000101010101000101100110101010011100000101101001111000110010110010111110122221212221221211212122211112212211221111111222222112211121212112212111111111111111111111111111", "positions_angstrom": [[4.192, 7.309, 6.493], [10.113, 2.678, 7.169], [5.676, 0.878, 5.371], [5.747, 4.119, 11.992], [7.445, 2.252, 6.877], [5.626, 6.64, 12.672], [2.158, 2.069, 6.648], [4.42, 9.24, 11.757], [2.629, 6.923, 6.266], [2.631, 2.602, 12.72], [1.363, 6.406, 8.594], [3.487, 5.396, 12.221], [7.486, 5.762, 8.828], [6.693, 7.176, 8.714], [5.198, 10.013, 6.19], [8.27, 0.329, 10.011], [8.448, 8.192, 6.627], [7.789, 5.502, 10.402], [9.899, 7.018, 10.495], [10.499, 6.681, 6.226], [5.989, 3.708, 5.503], [2.903, 2.773, 11.116], [1.813, 7.778, 10.769], [3.377, 1.341, 7.443], [3.27, 8.626, 12.661], [1.363, 6.176, 6.966], [10.171, 1.874, 15.373], [5.959, 2.256, 6.253], [4.33, 0.35, 11.471], [1.162, 3.162, 7.329], [6.44, 9.789, 7.211], [8.5, 6.407, 12.892], [0.909, 6.589, 10.12], [9.019, 0.146, 11.408], [8.837, 1.728, 7.474], [5.156, 6.067, 6.134], [8.263, 9.516, 9.03], [6.666, 4.734, 7.873], [5.213, 7.354, 9.331], [1.904, 5.288, 12.411], [4.788, 8.552, 5.587], [6.328, 1.702, 12.817], [4.961, 5.943, 10.135], [4.737, 2.256, 7.353], [6.708, 0.584, 10.429], [1.644, 3.34, 8.885], [6.424, 5.077, 6.279], [5.93, 0.55, 11.802], [5.896, 9.533, 12.605], [4.025, 2.807, 13.529], [1.668, 3.891, 13.209], [8.926, 6.031, 8.144], [8.643, 1.626, 9.081], [3.774, 10.405, 6.859], [5.591, 3.082, 13.221], [8.53, 6.705, 11.277], [4.245, 7.67, 8.091], [7.83, 5.786, 5.779], [4.848, 8.496, 10.411], [1.404, 4.589, 6.643], [1.464, 6.68, 13.15], [1.734, 8.11, 12.376], [8.938, 6.659, 6.634], [8.978, 0.225, 6.862], [1.961, 1.22, 13.093], [2.813, 1.052, 8.941], [1.173, 5.224, 10.968], [2.018, 2.112, 9.912], [0.755, 1.362, 10.542], [4.982, 5.514, 11.697], [7.607, 8.046, 11.366], [8.029, 9.513, 7.419], [9.923, 7.77, 18.153], [9.564, 1.538, 24.202], [4.316, 9.371, 23.101], [0.817, 7.932, 24.626], [6.065, 1.536, 24.203], [0.963, 6.242, 18.079], [9.564, 6.787, 24.201], [4.223, 1.766, 19.717], [2.566, 8.255, 22.809], [7.814, 9.374, 23.104], [2.565, 6.784, 24.198], [4.687, 6.904, 20.311], [0.812, 5.492, 24.568], [0.815, 4.121, 23.1], [8.153, 6.681, 17.351], [7.81, 5.494, 24.575], [2.444, 3.178, 20.317], [0.787, 4.116, 20.99], [7.816, 2.686, 24.628], [7.373, 1.808, 20.434], [6.065, 3.007, 22.813], [6.747, 7.216, 18.735], [7.816, 7.936, 24.629], [4.314, 7.933, 24.627], [7.813, 4.124, 23.102], [6.486, 5.619, 16.758], [7.037, 7.763, 13.237], [4.816, 6.291, 18.189], [8.53, 6.851, 20.618], [2.565, 3.004, 22.807], [4.313, 2.683, 24.627], [5.91, 3.089, 20.134], [7.81, 0.245, 24.577], [9.553, 0.285, 22.617], [2.868, 6.167, 18.912], [6.152, 10.195, 18.209], [0.817, 2.683, 24.626], [2.56, 0.28, 22.616], [2.474, 10.376, 20.07], [0.916, 9.269, 20.991], [3.832, 9.214, 20.927], [2.736, 7.418, 20.575], [6.164, 2.608, 18.028], [1.958, 3.79, 18.496], [7.95, 9.236, 20.943], [0.815, 9.371, 23.1], [9.564, 8.259, 22.813], [6.06, 0.284, 22.617], [0.812, 0.242, 24.57], [4.315, 4.122, 23.1], [2.561, 5.53, 22.615], [9.489, 5.298, 18.497], [7.671, 4.411, 20.932], [6.065, 6.784, 24.202], [6.059, 5.533, 22.615], [6.581, 6.279, 20.622], [1.486, 1.525, 20.252], [0.798, 9.824, 16.182], [4.315, 0.242, 24.572], [9.19, 1.096, 16.419], [6.066, 8.257, 22.813], [4.249, 3.928, 21.034], [9.552, 5.534, 22.616], [5.719, 3.822, 16.437], [9.614, 5.126, 20.487], [9.564, 3.008, 22.813], [2.565, 1.535, 24.2], [9.758, 8.428, 20.155], [4.314, 5.491, 24.571], [9.572, 3.498, 15.421], [3.885, 9.346, 15.446], [5.733, 8.125, 15.041], [2.416, 3.367, 16.642], [9.501, 9.671, 16.868], [2.397, 8.984, 16.895], [4.768, 8.446, 15.737], [2.076, 8.567, 18.968], [7.445, 0.087, 19.637], [9.214, 10.059, 18.847], [0.626, 9.173, 12.77], [3.969, 4.806, 16.771], [1.215, 2.057, 15.862], [8.236, 8.316, 16.191], [5.887, 4.888, 19.226], [9.27, 5.619, 15.875], [0.238, 0.564, 12.302], [6.258, 3.56, 14.605], [0.719, 4.735, 16.386], [9.859, 1.357, 13.907], [4.524, 7.882, 16.92], [1.742, 7.165, 16.579], [10.014, 4.611, 15.877], [0.621, 6.686, 20.241], [4.777, 1.065, 17.884], [4.119, 2.271, 16.42], [3.068, 0.069, 18.011]]}, "structure_after_r2SCAN": {"cell_angstrom": [10.5, 10.5, 30.0], "elements": "Si O O O O O O Si O Si O O Si O Si Si O O O O O O O Si O Si Si Si O Si O O Si O Si O O O Si Si O O O O O O Si Si O O O O O O Si Si O O O O O Si Si O O O O Si O Si O Si O Hf Hf O Hf Hf Hf O O Hf Hf O O Hf Hf O Hf O O O O O O O Hf O Hf Hf O O O Hf O O O O O O Hf O O Hf O O O Hf O O O Hf O O O Hf O Hf O O O O O O O Hf Hf O Hf Hf O O O O Sn Sn Sn C O Sn O O O O O O O Sn O O O O O C O Sn O O", "tags": "000101010101000101100110101010011100000101101001111000110010110010111110122221212221221211212122211112212211221111111222222112211121212112212111111111111111111111111111", "positions_angstrom": [[4.192, 7.309, 6.493], [10.113, 2.678, 7.169], [5.676, 0.878, 5.371], [5.727, 4.091, 11.933], [7.445, 2.252, 6.877], [5.652, 6.606, 12.69], [2.158, 2.069, 6.648], [4.419, 9.228, 11.761], [2.629, 6.923, 6.266], [2.644, 2.598, 12.705], [1.363, 6.406, 8.594], [3.497, 5.405, 12.236], [7.486, 5.762, 8.828], [6.693, 7.176, 8.714], [5.198, 10.013, 6.19], [8.271, 0.327, 10.001], [8.448, 8.192, 6.627], [7.803, 5.488, 10.396], [9.917, 7.03, 10.474], [10.499, 6.681, 6.226], [5.989, 3.708, 5.503], [2.916, 2.778, 11.108], [1.836, 7.76, 10.787], [3.377, 1.341, 7.443], [3.285, 8.61, 12.689], [1.363, 6.176, 6.966], [10.26, 1.887, 15.296], [5.959, 2.256, 6.253], [4.324, 0.335, 11.468], [1.162, 3.162, 7.329], [6.44, 9.789, 7.211], [8.542, 6.422, 12.865], [0.924, 6.585, 10.119], [9.03, 0.137, 11.396], [8.837, 1.728, 7.474], [5.156, 6.067, 6.134], [8.263, 9.516, 9.03], [6.666, 4.734, 7.873], [5.213, 7.354, 9.331], [1.914, 5.29, 12.42], [4.788, 8.552, 5.587], [6.322, 1.674, 12.807], [4.96, 5.945, 10.136], [4.737, 2.256, 7.353], [6.71, 0.582, 10.415], [1.644, 3.34, 8.885], [6.424, 5.077, 6.279], [5.925, 0.53, 11.778], [5.908, 9.518, 12.581], [4.038, 2.812, 13.527], [1.694, 3.887, 13.222], [8.926, 6.031, 8.144], [8.643, 1.626, 9.081], [3.774, 10.405, 6.859], [5.601, 3.068, 13.171], [8.552, 6.696, 11.245], [4.245, 7.67, 8.091], [7.83, 5.786, 5.779], [4.838, 8.483, 10.42], [1.404, 4.589, 6.643], [1.471, 6.675, 13.168], [1.75, 8.097, 12.388], [8.938, 6.659, 6.634], [8.978, 0.225, 6.862], [1.987, 1.205, 13.064], [2.813, 1.052, 8.941], [1.178, 5.227, 10.984], [2.03, 2.119, 9.901], [0.761, 1.376, 10.529], [4.987, 5.511, 11.692], [7.606, 8.025, 11.319], [8.029, 9.513, 7.419], [10.071, 7.795, 18.063], [9.669, 1.548, 24.081], [4.421, 9.382, 22.98], [0.922, 7.943, 24.504], [6.17, 1.547, 24.081], [1.095, 6.232, 17.978], [9.669, 6.798, 24.08], [4.348, 1.77, 19.658], [2.671, 8.265, 22.687], [7.919, 9.385, 22.983], [2.67, 6.795, 24.077], [4.799, 6.966, 20.172], [0.917, 5.502, 24.446], [0.92, 4.131, 22.978], [8.264, 6.69, 17.242], [7.915, 5.504, 24.453], [2.545, 3.227, 20.172], [0.9, 4.15, 20.865], [7.921, 2.697, 24.507], [7.49, 1.818, 20.331], [6.17, 3.017, 22.692], [6.875, 7.237, 18.636], [7.921, 7.946, 24.508], [4.419, 7.943, 24.506], [7.918, 4.134, 22.981], [6.586, 5.641, 16.684], [7.076, 7.757, 13.191], [4.888, 6.295, 18.104], [8.649, 6.86, 20.51], [2.67, 3.015, 22.686], [4.418, 2.694, 24.506], [6.033, 3.12, 20.048], [7.915, 0.255, 24.456], [9.658, 0.296, 22.496], [2.952, 6.105, 18.887], [6.239, 10.232, 18.119], [0.922, 2.693, 24.505], [2.666, 0.291, 22.495], [2.629, 10.425, 20.022], [1.044, 9.284, 20.872], [3.977, 9.24, 20.862], [2.841, 7.434, 20.495], [6.266, 2.645, 17.954], [2.054, 3.746, 18.326], [8.022, 9.227, 20.836], [0.92, 9.381, 22.979], [9.669, 8.269, 22.692], [6.165, 0.294, 22.496], [0.917, 0.252, 24.448], [4.42, 4.132, 22.978], [2.667, 5.54, 22.494], [9.593, 5.319, 18.382], [7.776, 4.428, 20.815], [6.17, 6.795, 24.08], [6.164, 5.544, 22.494], [6.688, 6.333, 20.505], [1.618, 1.564, 20.2], [0.949, 9.831, 16.136], [4.42, 0.252, 24.451], [9.325, 1.084, 16.363], [6.171, 8.268, 22.692], [4.356, 3.954, 20.918], [9.658, 5.544, 22.495], [5.827, 3.851, 16.347], [9.713, 5.133, 20.369], [9.67, 3.019, 22.692], [2.67, 1.546, 24.078], [9.867, 8.437, 20.067], [4.42, 5.501, 24.45], [9.662, 3.506, 15.382], [4.071, 9.455, 15.446], [5.888, 8.182, 15.039], [2.525, 3.386, 16.462], [9.652, 9.667, 16.803], [2.555, 9.024, 16.855], [4.918, 8.519, 15.721], [2.29, 8.593, 18.899], [7.534, 0.096, 19.545], [9.304, 10.059, 18.772], [0.648, 9.177, 12.764], [4.069, 4.829, 16.667], [1.315, 2.06, 15.747], [8.37, 8.338, 16.114], [5.982, 4.924, 19.144], [9.398, 5.646, 15.773], [0.262, 0.557, 12.259], [6.32, 3.585, 14.517], [0.854, 4.772, 16.237], [9.887, 1.39, 13.839], [4.627, 7.915, 16.873], [1.926, 7.188, 16.54], [10.132, 4.629, 15.777], [0.725, 6.71, 20.13], [4.88, 1.112, 17.806], [4.236, 2.299, 16.334], [3.166, 0.143, 17.946]]}, "run_times": ["melt and quench of 2 cells with the learned potential PET-MAD, 64 runs (168 atoms): 2,251 to 5,944 s each on 4 vCPUs (AMD EPYC, Intel Xeon).", "r²SCAN relaxation, 119 runs (168 atoms): 182 to 920 s each on 16 vCPUs (AMD EPYC, Intel Xeon).", "HSE06 single point, 4 runs (168 atoms): 528 to 928 s each on 16 vCPUs (AMD EPYC, Intel Xeon)."]}